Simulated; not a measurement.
{"formula": "NaLi2Sb", "space_group": "Fm-3m", "property": "large polarons", "method": {"name": "r²SCAN, by Fröhlich's model and Feynman's solution of it, from the band masses, the Born charges and the vibrations at Γ", "program": "dft", "known_error": "In our tests on six simple semiconductors and halides, the electrons' coupling lay within 20% of the value that follows from measurements in five (listed by Devreese, arXiv:cond-mat/0004497) and was half of it in CuCl (whose measured phonon we took from memory), and holes, edges of d or f bands and compounds of Pb, Bi or Po weren't tested."}, "notes": ["Spin–orbit coupling is left out. Where an edge is made of the levels of Sb, other than s levels, it can change that carrier's mass severalfold, and the other values change with the mass.", "Masses are in electron masses, at the polar phonons' energy from each band edge, and α is the Fröhlich coupling. The model leaves out short-range forces, which can trap a carrier whatever its α.", "The remaining notes are on the crystal's structure and ground state.", "With spin–orbit coupling a gap in r²SCAN is usually too narrow, so it needn't be nearer the real one than the gap without."], "caution": "Some of these results are doubtful; see the notes after them.", "structure": {"cell": {"a": 6.809}, "sites": [["Na", "4a", 0, 0, 0], ["Li", "8c", 0.25, 0.25, 0.25], ["Sb", "4b", 0.5, 0.5, 0.5]], "relaxed_in": "r²SCAN", "starting_structure": "a calculated one from the Materials Project"}, "values": {"electron_frohlich_coupling": 0.771, "electron_polaron_binding_meV": 21, "electron_polaron_mass_m_e": 0.32, "hole_frohlich_coupling": 1.0, "hole_polaron_binding_meV": 28, "hole_polaron_mass_m_e": 0.54, "mean_longitudinal_polar_phonon_meV": 27}, "ground_state": {"method": "r²SCAN", "program": "dft", "energy_above_hull_meV_per_atom": 0, "magnetic_order": "none"}, "notes_on_the_results": {"notes": ["ε∞ is 7.76 and ε₀ is 15.3, and 1/ε∞ − 1/ε₀, as a mean over directions, is 0.0634. The longitudinal polar modes that screen most lie between 22 and 38 meV.", "Electrons, at X: the conductivity mass is 0.28, and α uses ⟨√m⟩² = 0.29. Summed over the polar modes, α is 0.77, and with a mean phonon of 27 meV the length √(ħ/2mω) is 22.0 Å. The polaron is bound by 21.2 meV, and its mass is 0.32.", "Holes, at Γ: the conductivity mass is 0.44, and α uses ⟨√m⟩² = 0.49, over 3 bands. Summed over the polar modes, α is 1.00, and with a mean phonon of 27 meV the length √(ħ/2mω) is 16.9 Å. The polaron is bound by 27.6 meV, and its mass is 0.54. With the band's anisotropy, the coupling is taken to add to the polaron's mass as α = 1.13 would in a round band. By direction and band, the masses run from about 0.12 to 2.5 or more, so one mass stands for them only roughly.", "With so narrow a calculated gap, ε∞ and a light band's mass can be far off, and the polarons' values with them.", "The remaining notes are on the crystal's structure and ground state.", "Without spin–orbit coupling, a narrow gap in r²SCAN of a compound of Sb, Te, Hg or Tl can be too wide as well as too narrow."]}, "run_times": {"this_property": ["r²SCAN DFPT Γ-point phonons, permittivity and Born charges with their ground state (4 atoms, 6×6×6 k-mesh, further k-points of its own for the field's response): 18 s on 4 vCPUs (AMD EPYC).", "r²SCAN single point with band energies, 2 runs (4 atoms, 5×5×5 k-mesh): 4 s (bands at 56 k-points) and 4 s (bands at 49 k-points) on 4 vCPUs (AMD EPYC).", "Together these used 1.7 vCPU-minutes."]}}